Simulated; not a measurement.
{"defect": "a vacancy of Ti", "place": "in the electrode's outer plane at interface 1", "stack": "amorphous HfO₂ and amorphous SiO₂ between TiN(001) electrodes with 1.7 more O per nm²", "series": ["The electrode's outermost Ti site at interface 1, in a stack of amorphous HfO₂ and amorphous SiO₂ between TiN(001) electrodes with 1.7 more O per nm², by what takes it", "A vacancy of Ti, in a stack of amorphous HfO₂ and amorphous SiO₂ between TiN(001) electrodes with 1.7 more O per nm², by its depth"], "model": "The clean cell has 311 atoms and an area of 116 Å², with sides of 10.8 and 10.8 Å. It repeats the electrode and the oxide with no vacuum, so it's a shorted capacitor with two interfaces, whose outer planes of metal are 23.0 Å apart. The amorphous HfO₂ lies at interface 1 and reaches 12.2 Å from it, and the amorphous SiO₂ at interface 2. The electrode is 5 atomic planes of rock-salt TiN(001). It has r²SCAN's lattice. The oxide has 2 O atoms beyond its formula for each interface. So thin a glass lies partly in layers along the electrodes. The clean stack has fields of its own, which a charged defect feels: its bands fall towards the boundary between the oxides from both sides, by about 1.2 eV through the SiO₂. The learned potential PET-MAD melted the oxide and cooled it over 19 ps to its bulk's density, with springs that kept the electrode whole, the silica fully bonded and the layers from mixing. r²SCAN took the lowest of 3 such stacks, tried 56 local disturbances on it (none of the last round lowered it by over 0.06 eV), and relaxed its atoms and period. It is one model, and a real interface has many structures. A barrier comes from a straight line through the oxide's inner potentials, extended towards the metal, though in a glass they can bend. ", "method": "Plane-wave PAW DFT, with waves that fade out about a cutoff of 510 eV and end at 561, a shifted 2×2×1 k-mesh and 0.2 eV of Gaussian smearing, extrapolated to none. The meta-GGA r²SCAN relaxed all the atoms. The screened hybrid HSE06, the meta-GGA LAK and the GGA PBEsol are single points on its structures. Each functional's last run had a search for lower electronic states, and a free spin unless a note says otherwise. A hybrid gives the oxide the widest gap of these, and is the least suited to the metal. The learned potential PET-MAD relaxed 23 starts at this site. r²SCAN relaxed 3 of the resulting forms. Before r²SCAN's lowest form was chosen, another learned potential relaxed 64 distortions of the best so far, which gave no new form to try. The lattice is the clean stack's. Every formation energy includes r²SCAN's step to a 4×4×1 mesh, which is −0.05 eV. The oxide's band edges are its bulk's in the same functional, lined up by the potential at its inner atoms. A glass's lie in the tails of its bands. The cell is neutral, so any charge on the defect comes from the electrodes, whose Fermi level sets it. Every value is for this cell's 8.6 × 10¹³ defects per cm², with no correction to a lone defect. Inside the oxide that density favours smaller charges, lowers a positive defect's levels and raises a negative one's. No value has vibrations or temperature.", "known_errors": "Against 10 measured barriers for electrons, in stacks with stoichiometric interfaces, HSE06 was 1.34 eV off on average (42% of their size), mostly too low. That failed our check, as it did no better between like cases than predicting no change. Against 8 measured barriers for electrons, in stacks with oxidised interfaces, HSE06 was 0.80 eV off on average (25% of their size), mostly too low. That failed our check, as it did no better between like cases than predicting no change. A defect's shift of the barrier had the measured sign in 9 of 9 cases in HSE06, as a median over sites, though 7 of those medians were under 0.1 eV. No formation energy or size of a shift was checked. Where this model's barriers differ from a real gate's, a defect inside the oxide can take another charge there, and its energy differs by about its charge times that. In r²SCAN, doubling the cell's area (at one k-point) lowered the formation energies of charged defects inside the oxide by 0.07 to 0.21 eV in HfO₂ (four cases, averaging 3.5% of their mean size) and by 0.4 to 0.5 eV in SiO₂ (three, 23%). It moved two in amorphous Al₂O₃ by −0.1 and +0.7 eV, the second of which had rebuilt the small cell's glass, and two at an interface by up to 0.06 eV. A harder search, from other random starts, agreed within 0.02 eV in 22 of 23 sampled cases, and lowered one O vacancy in a glass by 1.4 eV (23%). Both used only PET-MAD. Further starts from another learned potential lowered 5 of 50 cases by over 0.1 eV, by a median of 0.4 eV (19%) and up to 4.8, and the method says whether this case had those. No search annealed, so a lower form can still be missed, above all in a glass.", "conventions": "A formation energy exchanges atoms with hcp Ti. A solid element has its r²SCAN structure and no spin, and a hybrid's energy for a metal is a doubtful zero. Edges and peaks count from the Fermi level, and the near atoms' places from the defect, with z rising through the oxide from interface 1 to 2. The barrier runs from the Fermi level to the oxide's conduction edge. The bands' shift fades towards a far electrode because the two are shorted. The barrier's shift follows that of the bands back to the nearer interface, and a positive one raises the electrode's effective work function.", "the_site_in_the_clean_stack_in_r²SCAN": [{"atom": "Ti118", "bonds_angstrom": ["O 2.05", "N 2.08", "N 2.09", "N 2.12", "N 2.14", "N 2.15"], "bader_charge": 1.92}], "formation_energy_eV": {"HSE06": 3.63, "LAK": 3.22, "r²SCAN": 3.85, "PBEsol": 4.35}, "shift_of_that_barrier_eV": {"HSE06": 0.3, "LAK": 0.3, "r²SCAN": 0.29, "PBEsol": 0.26}, "agreement_of_the_functionals": {"formation_energy": "the same sign in all, with a spread of 1.13 eV, or 30% of its mean size", "shift_of_the_barrier": "the same sign in all, with a spread of 0.04 eV, or 14% of its mean size"}, "relaxed_structure": {"r²SCAN": {"bonds_angstrom": {"O214": {"Hf174": 1.98, "Hf205": 2.01, "Hf230": 2.45}, "N84": {"Ti96": 2.04, "Ti87": 2.04, "Ti95": 2.06, "Ti88": 2.07, "Ti66": 2.1}, "N113": {"Ti125": 2.04, "Ti117": 2.09, "Ti124": 2.16, "Ti95": 2.2, "Hf205": 2.3}, "N114": {"Ti96": 1.99, "Ti126": 2.0, "Ti125": 2.02, "Ti119": 2.1}, "N107": {"Ti117": 1.98, "Ti109": 1.98, "Ti87": 2.03, "Ti110": 2.09}, "N108": {"Ti119": 2.06, "Ti88": 2.11, "Ti110": 2.11, "Ti128": 2.13, "Hf174": 2.17}}, "distances_across_the_vacancy_angstrom": {"O214–N113": {"now": 3.25, "clean": 2.8}, "O214–N108": {"now": 3.41, "clean": 2.91}, "N84–N114": {"now": 3.06, "clean": 2.93}, "N84–N107": {"now": 3.06, "clean": 2.94}, "N107–N108": {"now": 3.1, "clean": 2.98}, "O214–N114": {"now": 3.42, "clean": 2.98}}, "new_bonds_between_host_atoms_angstrom": {"O214–Hf230": 2.45}, "largest_move_of_a_host_atom_angstrom": {"within 5 Å": 0.65, "beyond": 0.3}, "near_atoms_angstrom": {"N113": [0.38, -2.05, 0.2], "N84": [-0.01, 0.08, -2.15], "N107": [2.18, 0.5, -0.05], "N108": [-0.41, 2.2, 0.08], "N114": [-2.24, -0.37, -0.1], "O214": [-0.25, -0.03, 2.66], "Ti117": [2.38, -1.46, 0.04], "Ti95": [0.39, -1.94, -2.0], "Ti125": [-1.63, -2.3, 0.0], "Ti96": [-2.01, -0.32, -2.08], "Ti87": [1.99, 0.48, -2.07], "Ti88": [-0.42, 2.11, -2.02], "Hf174": [-0.4, 1.9, 2.23], "Ti119": [-2.41, 1.72, -0.05], "Ti110": [1.68, 2.53, 0.02], "Hf205": [0.15, -1.99, 2.49], "O181": [1.62, 2.3, 2.07], "Ti109": [4.11, 0.95, 0.01], "Ti124": [0.83, -4.16, 0.03], "Ti66": [0.0, 0.07, -4.25], "Ti126": [-4.2, -0.73, -0.07], "Ti128": [-0.78, 4.29, 0.22], "Hf230": [-0.67, 0.05, 5.08]}}}, "electrons": {"HSE06": {"oxide_edges_nearest_the_defect_in_the_clean_stack_eV": {"valence": -4.18}, "bader_charges": {"O214": -1.33, "N84": -1.74, "N113": -1.76, "N114": -1.61, "N107": -1.59, "N108": -1.76}, "their_changes_from_the_clean_stack": {"O214": 0.01, "N84": 0.15, "N113": 0.11, "N114": 0.14, "N107": 0.14, "N108": 0.12}, "spin_on_the_near_atoms_muB": 0.0, "shift_of_the_oxide's_bands_eV_by_distance_from_that_interface": {"5 Å": 0.22, "8 Å": 0.27, "11 Å": 0.25, "15 Å": 0.19, "18 Å": 0.08}}, "LAK": {"oxide_edges_nearest_the_defect_in_the_clean_stack_eV": {"valence": -3.49}, "bader_charges": {"O214": -1.34, "N84": -1.76, "N113": -1.78, "N114": -1.62, "N107": -1.6, "N108": -1.78}, "their_changes_from_the_clean_stack": {"O214": 0.01, "N84": 0.15, "N113": 0.11, "N114": 0.14, "N107": 0.15, "N108": 0.12}, "spin_on_the_near_atoms_muB": 0.0, "shift_of_the_oxide's_bands_eV_by_distance_from_that_interface": {"5 Å": 0.21, "8 Å": 0.27, "11 Å": 0.25, "15 Å": 0.18, "18 Å": 0.08}}, "r²SCAN": {"oxide_edges_nearest_the_defect_in_the_clean_stack_eV": {"valence": -3.34}, "bader_charges": {"O214": -1.31, "N84": -1.7, "N113": -1.72, "N114": -1.56, "N107": -1.55, "N108": -1.72}, "their_changes_from_the_clean_stack": {"O214": 0.01, "N84": 0.15, "N113": 0.11, "N114": 0.14, "N107": 0.14, "N108": 0.12}, "spin_on_the_near_atoms_muB": 0.0, "shift_of_the_oxide's_bands_eV_by_distance_from_that_interface": {"5 Å": 0.21, "8 Å": 0.26, "11 Å": 0.24, "15 Å": 0.18, "18 Å": 0.07}}, "PBEsol": {"oxide_edges_nearest_the_defect_in_the_clean_stack_eV": {"valence": -2.91}, "bader_charges": {"O214": -1.25, "N84": -1.6, "N113": -1.62, "N114": -1.47, "N107": -1.46, "N108": -1.63}, "their_changes_from_the_clean_stack": {"O214": 0.01, "N84": 0.14, "N113": 0.11, "N114": 0.13, "N107": 0.14, "N108": 0.11}, "spin_on_the_near_atoms_muB": 0.0, "shift_of_the_oxide's_bands_eV_by_distance_from_that_interface": {"5 Å": 0.19, "8 Å": 0.23, "11 Å": 0.22, "15 Å": 0.16, "18 Å": 0.07}}}, "run_times": ["search of the defect's forms with the learned potential PET-MAD (310 atoms): 250 s on 16 vCPUs (Intel Xeon).", "relaxation with r²SCAN, 5 runs (310 to 311 atoms): 142 to 555 s each on 16 vCPUs (AMD EPYC).", "single point with r²SCAN, 4 runs (310 to 311 atoms): 354 to 1,170 s each on 32 vCPUs (AMD EPYC, Intel Xeon).", "relaxations with a learned potential, and not DFT (310 atoms): 14 s on one shared H100.", "single point with HSE06 (311 atoms): 339 s on one H100.", "single point with HSE06 (310 atoms): 321 s on one H200.", "single point with LAK, 2 runs (310 to 311 atoms): 738 to 922 s each on 32 vCPUs (AMD EPYC).", "single point with PBEsol, 2 runs (310 to 311 atoms): 500 to 627 s each on 32 vCPUs (AMD EPYC)."]}